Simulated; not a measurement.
{"formula": "Cs2CrCl5·4H2O", "space_group": "C2/c", "property": "orbital make-up of the electronic states", "method": {"name": "r²SCAN+U (U = 1 eV on Cr), with Löwdin's projections of the states", "program": "our DFT code", "known_error": "In our tests on eleven compounds of Cr to Ni, VASP's U, which acts on other orbitals than our DFT code's, gave the d states 1 to 9 points more of the valence edge, in one made the lowest empty state another band's, and moved the d states' centre up by up to 0.4 eV and the anion's p down by up to 0.6 in the five where those were compared, while another choice of orbitals often changes a share by 10 to 60% of itself."}, "notes": ["Our DFT code projects the states on free atoms' orbitals, made orthogonal by Löwdin's method, and our own script averages over energy, so counts and shares are approximate.", "A shell's centre is the mean energy of the middle 80% of its filled states, over all its element's atoms, and its marks are the means around their 10% and 90% points. Its count includes its share of the bonds, so a formally empty shell has one too.", "What a shell has below the lowest energy that is counted, as in the 2s bands of N, O and F, is left out, so its count can be short.", "Energies are from the valence-band top, and states are counted down to −12 eV, or −17 for Cs 5p. A shell may have gaps between its marks, so its centre is a mean and needn't be a level. Weight in a distant band can pull a mark far out, and the centre too.", "The U lowers the filled states of the shell that it acts on and raises the empty ones, so these figures depend on its size.", "The shares of the highest filled and the lowest empty state are means over any states that are degenerate with them. Those within 0.3 eV can differ, since a flatter band nearby can outweigh that state.", "The rest of the states lies in shells that aren't named, such as most elements' outer s, or in no orbital, as between the atoms. Most metals' empty p shells aren't projected on, so their neighbours' counts and shares take in part of that weight.", "The empty d shell of Cs isn't projected on, so the other atoms' shares take in part of that weight.", "These states are calculated without spin–orbit coupling, which would split Cs 5p.", "The remaining notes are on the crystal's structure and ground state.", "In our tests on five chlorides and bromides, the gap in r²SCAN with a U was up to 1.5 eV too narrow.", "r²SCAN+U can choose the wrong magnetic order, or give one to a crystal that really has none."], "caution": "The crystal's structure or ground state is in some doubt; see the notes after the results.", "values": {"filled_shells": {"Cs 5p": {"electrons_per_atom": 6.0, "centre_eV": -5.97, "lower_mark_eV": -6.1, "upper_mark_eV": -5.8}, "Cr 3d": {"electrons_per_atom": 4.1, "centre_eV": -1.87, "lower_mark_eV": -5.1, "upper_mark_eV": -0.1}, "O 2p": {"electrons_per_atom": 5.0, "centre_eV": -4.81, "lower_mark_eV": -7.8, "upper_mark_eV": -1.7}, "H 1s": {"electrons_per_atom": 0.4, "centre_eV": -7.12, "lower_mark_eV": -7.9, "upper_mark_eV": -2.8}, "Cl 3p": {"electrons_per_atom": 5.7, "centre_eV": -0.9, "lower_mark_eV": -2.1, "upper_mark_eV": -0.4}}, "shares_within_0.3_eV_of_the_valence_band_top_percent": {"Cl 3p": 55, "Cr 3d": 35, "O 2p": 8, "the rest": 2}, "shares_within_0.3_eV_of_the_conduction_band_bottom_percent": {"Cr 3d": 62, "Cl 3p": 24, "O 2p": 6, "H 1s": 1, "the rest": 8}, "shares_of_the_highest_filled_state_percent": {"Cl 3p": 70, "Cr 3d": 28, "O 2p": 1, "the rest": 1}, "shares_of_the_lowest_empty_state_percent": {"Cr 3d": 62, "Cl 3p": 22, "O 2p": 5, "H 1s": 1, "the rest": 9}, "other_spins_edge_below_the_valence_band_top_eV": 0.3, "other_spins_edge_above_the_conduction_band_bottom_eV": 0.94, "top_and_bottom_have_opposite_spins": false}, "structure": {"cell": {"a": 19.385, "b": 6.084, "c": 14.065, "beta": 118.74}, "sites": [["Cs", "8f", 0.2019, 0.4888, 0.3276], ["Cr", "4a", 0, 0, 0], ["O", "8f", 0.0305, 0.2891, 0.4648], ["O", "8f", 0.0644, 0.1521, 0.9423], ["H", "8f", 0.0139, 0.3265, 0.389], ["H", "8f", 0.0349, 0.233, 0.8741], ["H", "8f", 0.0853, 0.3417, 0.5073], ["H", "8f", 0.1055, 0.2554, 0.992], ["Cl", "4e", 0, 0.5115, 0.25], ["Cl", "8f", 0.1084, 0.0093, 0.6713], ["Cl", "8f", 0.1909, 0.4908, 0.0698]], "relaxed_in": "r²SCAN+U (U = 1 eV on Cr)", "starting_structure": "a measured one from the Crystallography Open Database"}, "ground_state": {"method": "r²SCAN+U", "program": "our DFT code", "energy_above_hull_meV_per_atom": 0, "magnetic_order": "ferromagnetic", "kind_of_order_is_decided_in_this_method": false}, "notes_on_the_results": {"notes": ["The highest energy at which Cs 5p holds most of the states is −5.81 eV, with no empty range between that and the next filled states.", "The remaining notes are on the crystal's structure and ground state.", "The magnetic order is undecided, since the lowest states are too close to rank with confidence.", "The gap depends on the order: in r²SCAN+U and on the same k-points, another state, with opposed spins and no net moment, has a gap that is 0.08 eV wider."]}, "run_times": {"this_property": ["Our DFT code, r²SCAN+U single point with density of states (40 atoms, 5×5×5 k-mesh, 10×10×10 k-mesh for the density of states, spin-polarised): 11 min on 16 vCPUs (Intel Xeon)."]}}